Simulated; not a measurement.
{"formula": "Ca2MgO3", "space_group": "P-3m1", "property": "surface energy and band edges", "of": {"face": "(1 0 -1 2)", "termination": "Ca2MgO3, with Ca2MgO3 at 2.30 Å beneath it as cut"}, "method": {"name": "r²SCAN on a slab, with HSE06 for the band edges that are marked so", "program": "dft", "known_error": "In our tests on ten faces, ionisation energies were on average 0.4 eV off in HSE06 and 0.8 in r²SCAN, and up to 1.1 and 1.7 too low (MgO), and seven faces' affinities 0.3 and 0.4 eV off on average, and up to 0.9 and 1.2; the surface energy is untested."}, "notes": ["The band edges are the crystal's own, and leave out the face's states in the gap.", "The cut breaks 12.5 Ca–O (2.35 Å) and 6.3 Mg–O (2.22 Å) bonds per nm², for the two new faces together.", "The slab is bare and stoichiometric. A learned potential (PET-OMat) chose its cut and starting positions, from which r²SCAN relaxed it, with its middle held. A reconstruction may have been missed.", "The remaining notes are on the crystal's structure and ground state.", "The gap in r²SCAN is typically 20 to 30% too narrow, by our tests."], "caution": "Some of these results are doubtful; see the notes after them.", "structure": {"cell": {"a": 3.257, "c": 7.999}, "sites": [["Ca", "2d", "1/3", "2/3", 0.323], ["Mg", "1a", 0, 0, 0], ["O", "1b", 0, 0, 0.5], ["O", "2d", "1/3", "2/3", 0.8536]], "relaxed_in": "r²SCAN", "starting_structure": "a calculated one from the Open Quantum Materials Database", "slab": {"atoms": 48, "thickness_A": 18.4, "surface_cell": {"a": 3.26, "b": 9.79, "gamma": 90.0}}}, "values": {"surface_energy_J_per_m2": 0.77, "ionisation_energy_eV": 4.51, "electron_affinity_eV": -0.09, "ionisation_energy_hse06_eV": 5.14, "electron_affinity_hse06_eV": -0.59, "gap_at_face_eV": 3.67, "empty_surface_states_below_conduction_bottom_eV": 0.93, "tensile_surface_stress_averaged_over_directions_N_per_m": 2.5, "outer_atoms_move_out_from_slab_middle_A": {"O": {"least": -0.1, "greatest": 0.06}, "Ca": 0.06, "Mg": -0.23}}, "ground_state": {"method": "r²SCAN", "program": "dft", "energy_above_hull_meV_per_atom": 80, "magnetic_order": "none"}, "notes_on_the_results": {"notes": ["The lowest of the face's empty states lies only 0.84 eV under the vacuum level, and so may reach well outside the face."]}, "run_times": {"this_property": ["The learned potential PET-OMat, first guess at the structure, which DFT may not use (6 atoms): 11 s on 4 vCPUs (AMD EPYC).", "The learned potential PET-OMat, screening and relaxations of candidate slabs, 3 runs (at most 128 atoms): from 50 s (1 face) to 3.2 min (14 faces) on 16 vCPUs (AMD EPYC), summing to 4.8 min.", "r²SCAN relaxation in a fixed cell (30 atoms, 10 k-points, cell with vacuum, 4 steps): 18 s on 4 vCPUs (Intel Xeon 6975P-C).", "r²SCAN single point, 2 runs: 8 s (6 atoms, 231 k-points) and 18 s (30 atoms, 21 k-points, cell with vacuum) on 4 vCPUs (Intel Xeon 6975P-C).", "r²SCAN relaxation in a fixed cell, 7 runs (cell with vacuum): from 20 s (48 atoms, 10 k-points, 5 steps) to 52 s (84 atoms, 6 k-points, 6 steps) on 16 vCPUs (AMD EPYC), summing to 3.7 min.", "r²SCAN single point, 11 runs (cell with vacuum): from 15 s (60 atoms, 4 k-points) to 70 s (84 atoms, 12 k-points) on 16 vCPUs (AMD EPYC), summing to 6.6 min.", "r²SCAN single point, 3 runs: from 9 s (6 atoms, 216 k-points) to 18 s (30 atoms, 8 k-points, cell with vacuum) on 4 vCPUs (AMD EPYC), summing to 39 s.", "r²SCAN single point with band energies, 4 runs (cell with vacuum): from 40 s (48 atoms, 21 k-points, bands at 23 k-points) to 2.4 min (84 atoms, 12 k-points, bands at 20 k-points) on 16 vCPUs (AMD EPYC), summing to 5.9 min.", "r²SCAN single point with band energies, 2 runs (6 atoms, bands at 1 k-point): 4 s (72 k-points) and 4 s (144 k-points) on 4 vCPUs (Intel Xeon).", "HSE06 single point with band energies (6 atoms, 72 k-points, bands at 1 k-point): 5 s on 16 vCPUs (AMD EPYC).", "HSE06 single point, 4 runs (cell with vacuum): from 37 s (30 atoms, 8 k-points) to 68 s (60 atoms, 4 k-points) on 16 vCPUs (AMD EPYC), summing to 3.7 min.", "Together these used 6.7 vCPU-hours.", "These runs were for 4 cuts of its faces together."]}}